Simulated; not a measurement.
{"formula": "Er3Cu4Ge4", "space_group": "Immm", "property": "optical response and colour of a metal", "method": {"name": "r²SCAN", "program": "our DFT code", "known_error": "In our tests on 21 metals, its reflectance near 633 nm missed the measured one by 4 percentage points in the median, but by 19 to 28 in copper, TiN and AuAl₂, and in an earlier test by 38 in VN."}, "notes": ["The spectrum is that of independent particles, without local fields or spin–orbit coupling. The free electrons' damping isn't calculated, but taken as 0.1 eV. The transitions between bands are smeared by 0.1 eV, and their lifetimes, which would smooth peaks and dips, are left out.", "A reflectance is a flat surface's at normal incidence, and the colour is that of its mirror reflection in daylight. They and ε are means over polarisations. The film is free-standing and has that mean ε, and the sunlight is AM1.5G. The sphere is far smaller than the wavelength, and a value for a range is a mean over photon energy. The dip is the lowest clear local minimum from 390 to 750 nm, and its place is only rough.", "r²SCAN puts the filled d bands of Cu too high, so any transitions from them begin too low, in a true metal by some tenths of an eV. The 4f electrons of Er are held in the core, so every transition from or to them is missing.", "The lowest plasmon is taken as the first energy at which ε₁ rises through zero with an ε₂ under 2, or under 5 if that zero is sharp. The strongest peak of energy loss can lie far higher. Over 8 eV ε₁ often grazes zero, so the plasmon can be many eV wide, and another zero could have counted. Its energy hasn't been tested against measurement.", "The remaining notes are on the crystal's structure and ground state.", "Er is calculated as trivalent, with its 4f electrons held in the core, so their moment and levels are left out. Its PAW file is pslibrary's, regenerated with an added f projector that was set by agreement with VASP."], "structure": {"cell": {"a": 4.14, "b": 6.584, "c": 13.741}, "sites": [["Er", "2a", 0, 0, 0], ["Er", "4j", 0.5, 0, 0.3699], ["Cu", "8l", 0, 0.3101, 0.3307], ["Ge", "4h", 0, 0.1917, 0.5], ["Ge", "4i", 0, 0, 0.2168]], "relaxed_in": "r²SCAN", "starting_structure": "a measured one from the Crystallography Open Database"}, "values": {"unscreened_plasma_energy_of_free_electrons_eV": 3.25, "least_unscreened_plasma_energy_over_polarisations_eV": 2.59, "polarisation_of_plasmon_and_onset": "along a", "lowest_plasmon_eV": 16.08, "interband_onset_eV": null, "reflectance_percent": {"450 nm": 47, "550 nm": 44, "633 nm": 48, "650 nm": 49}, "permittivity_at_633_nm": {"ε1": 6.4, "ε2": 18}, "dip_in_reflectance": {"wavelength_nm": 520, "reflectance_percent": 43}, "interband_ε2": {"0.5 eV": 37, "0.75 eV": 22, "1 eV": 14, "1.25 eV": 14, "1.5 eV": 15, "2 eV": 18, "3 eV": 17, "5 eV": 9.4}, "colour_CIELAB": {"L*": 73, "a*": 4, "b*": -1, "C*": 4}, "sunlight_absorbed_by_an_opaque_piece_percent": 51, "daylight_through_a_10_nm_film_percent": 27, "width_of_hyperbolic_range_eV": 0.0, "absorption_of_a_small_sphere_in_water_um2_per_um3": {"400 to 700 nm": 11, "700 to 1350 nm": 5.2}, "mean_interband_ε2_from_800_to_2500_nm": 18}, "ground_state": {"method": "r²SCAN", "program": "our DFT code", "energy_above_hull_meV_per_atom": 0, "magnetic_order_without_4f_moments": "none"}, "notes_on_the_results": {"notes": ["The free electrons' plasma energy is 3.25 eV (4.0 along a, 3.0 along b and 2.6 along c). The plasmon is given for light polarised along a, where the crystal conducts best. That polarisation's ε₁ first rises through zero at 1.09 eV, but with an ε₂ of 14 that is too damped to count as a plasmon. The lowest zero that is sharp, or has little loss, is the plasmon at 16.08 eV.", "Up to 8 eV, the mean ε₂ of the transitions between bands has a local peak of 23 at 1.8 eV. For light polarised along a, the ε₂ of the transitions between bands is already over 1 at 0.3 eV, the lowest energy that is looked at, so no onset is given. A clear window, in which it stays under 1 just above the plasmon, is looked for only where the plasmon lies under 5 eV.", "At 633 nm, depending on the polarisation, it reflects 47% along a, 48% along b and 50% along c, a contrast of 2 points by the unrounded values.", "The absorption of a small sphere of it in water has no strong, clear peak between 0.5 and 5 eV, but rises to 55 μm² per μm³ by 5 eV. The sphere's plasmon needs ε₁ near −3.5 and a small ε₂.", "From 0.63 eV to 1.09 eV, ε₁ is negative for one polarisation and positive for another, and that is the widest of several such stretches. But to count as hyperbolic it has to be larger in size than ε₂ in both, and no such range is 0.05 eV wide. Within that stretch it comes nearest at 0.89 eV, where ε is −8.8 + 17i along a, −2.3 + 17i along b and 8.4 + 16i along c."]}, "run_times": {"this_property": ["Our DFT code, r²SCAN single point with independent-particle optics (11 atoms, 432 k-points, 71 empty bands): 34 min on 4 vCPUs (AMD EPYC)."]}}